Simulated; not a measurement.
{"formula": "Y2Au3Si", "space_group": "Pmm2", "property": "Mössbauer parameters", "of": {"nucleus": "197Au"}, "method": {"name": "r²SCAN", "program": "dft", "known_error": "Those of linear gold(I) were 11 to 38% too small, and those of square-planar gold(III) up to 1.9 mm/s off, most of all where the measured one is near zero."}, "notes": ["Spin–orbit coupling is left out, which can move the gradients at and beside Au. In our tests it moved some heavy elements' by next to nothing, and Bi's in Bi₂Se₃ by over half.", "The line was fitted to shifts from −1.47 to +2.45 mm/s, so one outside that range may be further off."], "values": {"sites": {"Au1": {"isomer_shift_mm_per_s": null, "quadrupole_splitting_mm_per_s": 4.91, "Vzz_1e21_V_per_m2": 44.1, "asymmetry": 0.55, "Vzz_axis": "along a"}, "Au2": {"isomer_shift_mm_per_s": null, "quadrupole_splitting_mm_per_s": 4.35, "Vzz_1e21_V_per_m2": 41.0, "asymmetry": 0.08, "Vzz_axis": "along a"}, "Au3": {"isomer_shift_mm_per_s": null, "quadrupole_splitting_mm_per_s": 4.31, "Vzz_1e21_V_per_m2": 39.8, "asymmetry": 0.37, "Vzz_axis": "along a"}}}, "structure": {"cell": {"a": 3.575, "b": 4.391, "c": 7.994}, "sites": [["Y", "1a", 0, 0, 0], ["Y", "1b", 0, 0.5, 0.4966], ["Au", "1c", 0.5, 0, 0.34], ["Au", "1c", 0.5, 0, 0.6824], ["Au", "1d", 0.5, 0.5, 0.138], ["Si", "1d", 0.5, 0.5, 0.8255]], "relaxed_in": "r²SCAN", "starting_structure": "a calculated one from the Alexandria database"}, "ground_state": {"method": "r²SCAN", "program": "dft", "energy_above_hull_meV_per_atom": 50, "magnetic_order": "none"}, "notes_on_the_results": {"notes": ["The parameters are for atoms at rest. Velocities are for the γ ray of 77.3 keV. The splitting has the sign of eQVzz, for the ground level's tabulated quadrupole moment Q of +547 mb (Stone, IAEA, INDC(NDS)-0833, 2021). A site's number counts its element's sites in the structure's order.", "At Au1 the isomer shift comes out as +4.75 mm/s.", "At Au2 the isomer shift comes out as +4.36 mm/s.", "At Au3 the isomer shift comes out as +4.88 mm/s.", "By Löwdin's projections in the DFT code, Au1's d orbitals hold 9.63 electrons, and dxy + dx²−y² − (dxz + dyz)/2 − dz² is −0.03, with z along the axis of Vzz; Au2's d orbitals hold 9.56 electrons, and dxy + dx²−y² − (dxz + dyz)/2 − dz² is −0.09, with z along the axis of Vzz; Au3's d orbitals hold 9.60 electrons, and dxy + dx²−y² − (dxz + dyz)/2 − dz² is −0.04, with z along the axis of Vzz. These counts move charge from anions to cations, so they compare only between sites with like neighbours, and to about 0.03 electron. A positive imbalance makes Vzz more positive, but uneven p orbitals, which aren't counted, often outweigh it.", "The isomer shift is against a source in Pt, from the density at the nucleus by a straight line that is fitted to the measured shifts of 12 sites. It misses those by nearly a fifth of their range, so the shift isn't given as a value."]}, "run_times": {"this_property": ["r²SCAN single point with electric field gradients (6 atoms, 3,136 k-points): 3.0 min on 4 vCPUs (Intel Xeon).", "r²SCAN single point with electric field gradients on a coarser k-mesh as a check (6 atoms, 1,452 k-points): 1.9 min on 4 vCPUs (Intel Xeon).", "r²SCAN single point (6 atoms, 720 k-points): 25 s on 4 vCPUs (AMD EPYC).", "Together these used 21 vCPU-minutes."]}}